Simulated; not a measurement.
{"formula": "Be3Al2Si6O18", "space_group": "P6/mcc", "property": "relaxed structure and ground state", "method": {"name": "PBE", "program": "dft", "in_general": "The crystal is relaxed with density functional theory in a plane-wave PAW code, using PBE, a GGA functional, with spin. DFT starts from a learned potential's guess (PET-MAD or PET-OMat) where that lies near the starting structure, and from the starting structure too where the guess goes far. A few collinear magnetic orders are tried wherever a moment survives, and the relaxation keeps the starting symmetry unless such an order lowers it. All this is at 0 K, for perfectly ordered crystals, without zero-point energy, spin–orbit coupling, a Hubbard U or long-range dispersion forces."}, "structure": {"cell": {"a": 9.305, "c": 9.278}, "sites": [["Be", "6f", 0.5, 0, 0.25], ["Al", "4c", "1/3", "2/3", 0.25], ["Si", "12l", 0.115, 0.3873, 0], ["O", "12l", 0.0739, 0.7645, 0], ["O", "24m", 0.1447, 0.4984, 0.1457]], "relaxed_in": "PBE", "starting_structure": "a measured one from the Crystallography Open Database", "before_relaxation": {"space_group": "P6/mcc", "cell": {"a": 9.208, "c": 9.188}, "sites": [["Be", "6f", 0.5, 0, 0.25], ["Al", "4c", "1/3", "2/3", 0.25], ["Si", "12l", 0.1159, 0.3876, 0], ["O", "12l", 0.0734, 0.7631, 0], ["O", "24m", 0.1456, 0.4985, 0.1453]]}}, "values": {"volume_Å3_per_atom": 11.99, "density_g_per_cm3": 2.57, "formation_energy_eV_per_atom": -2.814, "band_gap_eV": 5.33, "least_direct_gap_eV": 5.4, "magnetic_order": "none"}, "measured": ["Measured at an unlisted temperature: a = 9.208 Å and c = 9.188 Å (Hazen et al., American Mineralogist 71, 977, 1986; COD 9001018). The relaxed volume is 3.1% larger. In the measured cell, the relaxed fractional coordinates put every atom within 0.02 Å of its measured place."], "notes_on_the_results": {"notes": ["Relaxed Be₃Al₂Si₆O₁₈: space group P6/mcc, 58 atoms in the primitive cell, 11.99 Å³ per atom, 2.57 g/cm³", "Neighbours: Be has 4 O at 1.66 Å [BeO₄, with angles of 91, 109 and 131°]. Al has 6 O at 1.93 Å [AlO₆ octahedron, angles 76 to 97°]. Si has 4 O (2 at 1.61 and 2 at 1.64 Å) [SiO₄ tetrahedron]. O1 has 2 Si at 1.61 Å (168° apart). O2 has 1 Si at 1.64 Å, 1 Be at 1.66 Å and 1 Al at 1.93 Å. The shortest Be–Al distance is 2.69 Å, Be–Si 2.96 Å, Si–Si 3.21 Å and Al–Si 3.31 Å.", "Formation energy: −2.814 eV per atom, from hcp Be (space group P6_3/mmc), fcc Al (space group Fm-3m), Si (space group Fd-3m) and O₂ molecules.", "Magnetism: no moments survive from a start with parallel spins.", "Band gap (PBE): 5.33 eV, indirect, from K to Γ. The least direct gap is 5.40 eV, at Γ."]}, "run_times": {"this_calculation": ["The learned potential PET-MAD, first guess at the structure, which DFT may not use (58 atoms): 14 s on 4 vCPUs (Intel Xeon).", "PBE single point, 2 runs (58 atoms): 6 s (4×4×4 k-mesh) and 13 s (3×3×3 k-mesh, spin-polarised) on 16 vCPUs (AMD EPYC).", "PBE relaxation (58 atoms, 3×3×3 k-mesh, 6 steps): 23 s on 16 vCPUs (AMD EPYC).", "PBE single point with band energies, 3 runs (58 atoms, 3×3×3 k-mesh): from 12 s (bands at 12 k-points) to 15 s (bands at 40 k-points) on 16 vCPUs, summing to 39 s.", "Together these used 23 vCPU-minutes."]}}